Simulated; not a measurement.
{"formula": "KGeH3", "space_group": "P2_1/m", "property": "point defect", "of": {"defect": "Mn on Ge's site"}, "method": {"name": "r²SCAN supercell at one k-point, searched from several starting structures in PBEsol, corrected for its size, and set against HSE06's band edges", "program": "VASP 6.6.1, with our DFT code for the band edges and the permittivity, and pydefect 0.10.1 for the correction", "known_error": "Twenty-nine levels of Ti to Cu, nearly all in tetrahedral semiconductors, were 0.2 eV from measured ones on average, but both in gaps of over 3.5 eV were 0.8 too high; formation energies were 0.5 eV off for Schottky and Frenkel pairs, nearly all in halides, and a like calculation of neutral oxygen vacancies was 0.8 eV off."}, "notes": ["Charges from +4 to −1 were calculated, in a supercell of 60 atoms whose images lie 10.7 Å apart. There, at one mean-value k-point, away from Γ, VASP relaxed 25 defect structures with PBEsol, and then, with r²SCAN, the best at each charge that the defect held. A relaxation stops, often at its first step in the second functional, once it is predicted to gain under 4 meV more in the first or 8 meV in the second, and that gain is counted. One that runs out of steps may have up to 50 meV left. The size correction (after Kumagai and Oba) uses a static permittivity of 5.8 to 7.5 by axis.", "Only the nearest neighbours are listed, so longer bonds may be left out.", "The remaining notes are on the crystal's structure and ground state.", "The gap in r²SCAN is typically 20 to 30% too narrow, by our tests."], "caution": "Some of these results are doubtful; see the notes after them.", "structure": {"cell": {"a": 4.789, "b": 5.369, "c": 6.956, "beta": 110.13}, "sites": [["K", "2e", 0.1412, 0.25, 0.2529], ["Ge", "2e", 0.3817, 0.25, 0.8195], ["H", "2e", 0.7221, 0.25, 0.8363], ["H", "4f", 0.3018, 0.0346, 0.649]], "relaxed_in": "r²SCAN", "starting_structure": "a calculated one, made by putting other elements into a structure from the Materials Project or the Crystallography Open Database and relaxing it with the learned potential PET-OMat"}, "values": {"stable_charges": null, "transition_levels": null, "formation_energy_with_fermi_level_at_valence_band_top_eV": null, "formation_energy_with_fermi_level_in_mid_gap_eV": null}, "ground_state": {"method": "r²SCAN", "program": "our DFT code", "energy_above_hull_meV_per_atom": 0, "magnetic_order": "none"}, "notes_on_the_results": {"notes": ["The band edges are HSE06's, by our DFT code, 3.1 eV apart. Aligned by the mean electrostatic potential, HSE06's valence-band top lies 0.22 eV below r²SCAN's, and its conduction-band bottom 0.28 eV above r²SCAN's, whose gap is 2.61 eV with the supercell's settings. Unless it is said below, a deep level stays put while those edges move, so its depth changes by that edge's shift.", "The defect's levels aren't settled, since at a charge of +4 and +3 the whole cell rearranged. Started from the same rearrangement, the perfect supercell gains nothing that matters in PBEsol, so the rearrangement is the defect's own, and reaches too far for this cell.", "The study goes on without counting those runs of the defect, so none of the numbers below is settled. That leaves no calculated state at a charge of +4, though one there may be stable. It may lie far lower, so any formation energy below may be far too high, and any charge beyond those that were calculated is a guess. As the Fermi level rises through the gap, the defect's charge goes from +2 to +1, then −1. (+2/+1) lies 0.53 eV above the valence-band top and 2.58 eV below the conduction-band bottom. (+1/−1) lies 1.91 eV above the valence-band top and 1.20 eV below the conduction-band bottom. It takes more than one electron at once (negative U), and there the charge 0 lies 0.14 eV higher.", "At a charge of +2, with one unpaired electron and 77% of the atoms' spin on one Mn, it has 4 H at 1.51 to 1.58 Å, where Ge had 3 H at 1.60 Å, and lies 0.3 Å off the site, and one H atom has moved 3.8 Å off its site. At a charge of +1, it has 4 H at 1.52 to 1.59 Å, where Ge had 3 H at 1.60 Å, and lies 0.4 Å off the site, and one H atom has moved 3.9 Å off its site. At a charge of −1, with two unpaired electrons and 88% of the atoms' spin on one Mn, it has 3 H at 1.65 to 1.69 Å, where Ge had 3 H at 1.60 Å, and lies 0.4 Å off the site, and 2 H atoms have moved 1.7 Å towards the defect's site.", "Formation energy, not settled: 1.96 eV with the Fermi level in mid-gap (−0.12 eV at the valence-band top and 1.12 eV at the conduction-band bottom), with chemical potentials, counted from the elements at 0 K, of −0.27 eV for Mn and −0.07 eV for Ge, in equilibrium with solid Mn₅Ge₃ from the Materials Project, solid KGeH (structure by analogy) and solid K₂MnH₆ from Alexandria. By these energies the crystal can't form from H₂ at 1000 K and 1 bar (−0.71 eV for H), so the growth that needs the least of that gas is taken, whether or not it is the best. Where the energy is below zero, the defect would form until it had moved the Fermi level.", "At a charge of −1 the defect can capture a hole from the valence-band top, which frees 1.77 eV. Its luminescence isn't settled, since with the atoms held the charge of 0 came out below its relaxed state, so these numbers are only for information. The relaxation is −0.49 eV within the cell, and −0.22 eV with the correction for its size, which would put the emission's peak at 2.00 eV. This capture is at the level (0/−1), 1.77 eV above the valence-band top and 1.34 eV below the conduction-band bottom. That isn't among the levels above, since the state at a charge of 0 misses being stable by 0.14 eV where it comes nearest. In that state, with one unpaired electron and 76% of the atoms' spin on one Mn, it has 4 H at 1.52 to 1.61 Å, where Ge had 3 H at 1.60 Å, and lies 0.3 Å off the site, and one H atom has moved 3.9 Å off its site.", "At a charge of +4 and +3 at least one starting structure didn't settle, or rearranged the whole cell, and is left out. Where Mn has a partly filled d or f shell, its levels are less sure, since r²SCAN misplaces such a shell. The spin isn't settled, since with four unpaired electrons the charge of −1 lies only about 0.01 eV higher than with two.", "These further numbers aren't settled. States at a charge of +4 and +3 aren't counted, since the whole cell rearranged. If they are counted, then by r²SCAN's own states, at +4, +3, +2, +1, 0 and −1, (+3/+1) lies 0.87 eV above the valence-band top, and the uncounted state at a charge of +4 misses being stable by 0.46 eV.", "Another form of this crystal is 3 meV per atom lower, so this one may be unstable to a distortion that this supercell can't hold."]}, "run_times": {"this_property": ["Our DFT code, r²SCAN single point, 2 runs (10 atoms): 7 s (60 k-points) and 13 s (216 k-points) on 4 vCPUs (Intel Xeon).", "Our DFT code, HSE06 single point (10 atoms, 60 k-points): 35 s on 16 vCPUs (Intel Xeon).", "Our DFT code, r²SCAN single point with band energies (10 atoms, 126 k-points, bands at 4 k-points): 11 s on 4 vCPUs (Intel Xeon).", "Our DFT code, r²SCAN DFPT Γ-point phonons, permittivity and Born charges with their ground state (10 atoms, 90 k-points, further k-points of its own for the field's response): 31 s on 16 vCPUs (Intel Xeon).", "pydefect, finite-size charge corrections, 36 runs: 1 to 4 s each on 4 vCPUs, summing to 81 s.", "Its runs, timed or not, include those on the perfect crystal, and any on an element, but not those behind its hull of competing phases."]}}